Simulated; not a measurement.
{"formula": "MgPdAuIn", "space_group": "F-43m", "property": "orbital make-up of the electronic states", "method": {"name": "r²SCAN, with Löwdin's projections of the states", "program": "our DFT code", "known_error": "In our tests on 61 crystals, our DFT code and VASP agreed within 0.05 eV on a centre and 1 point on a share nine times in ten, but another choice of orbitals often changes a share by 10 to 60% of itself, and typically moves a centre by 0.1 eV, or by 0.3 for an early metal's d and 0.7 for a metal's p."}, "notes": ["Our DFT code projects the states on free atoms' orbitals, made orthogonal by Löwdin's method, and our own script averages over energy, so counts and shares are approximate.", "A shell's centre is the mean energy of the middle 80% of its filled states, over all its element's atoms, and its marks are the means around their 10% and 90% points. Its count includes its share of the bonds, so a formally empty shell has one too.", "Energies are from the Fermi level, and states are counted down to −12 eV, or −17 for In 5s and In 5p. A shell may have gaps between its marks, so its centre is a mean and needn't be a level. Weight in a distant band can pull a mark far out, and the centre too.", "Densities of states are of both spins, and are converged to about 5%, except beside narrow peaks and in dips. Those at the Fermi level are averaged over about 0.1 eV, so beside a steep edge they take in its tail.", "The rest of the states lies in shells that aren't named, such as most elements' outer s, or in no orbital, as between the atoms. Most metals' empty p shells aren't projected on, so their neighbours' counts and shares take in part of that weight.", "These states are calculated without spin–orbit coupling, which would split Au 5d and In 5p."], "values": {"filled_shells": {"Pd 4d": {"electrons_per_atom": 9.5, "centre_eV": -3.03, "lower_mark_eV": -4.6, "upper_mark_eV": -1.8}, "Au 5d": {"electrons_per_atom": 9.7, "centre_eV": -5.28, "lower_mark_eV": -6.1, "upper_mark_eV": -3.7}, "In 5s": {"electrons_per_atom": 1.3, "centre_eV": -6.44, "lower_mark_eV": -8.7, "upper_mark_eV": -1.5}, "In 5p": {"electrons_per_atom": 2.7, "centre_eV": -3.52, "lower_mark_eV": -6.7, "upper_mark_eV": -0.6}}, "states_at_the_fermi_level_per_eV_per_atom": 0.28, "mean_states_per_eV_per_atom_in_ranges_from_the_fermi_level": {"−1.5 to 0 eV": 0.38, "−0.3 to 0 eV": 0.29, "0 to 0.3 eV": 0.27, "0 to 1.5 eV": 0.23}, "shares_at_the_fermi_level_percent": {"In 5p": 42, "Pd 4d": 17, "In 5s": 8, "Au 5d": 6, "the rest": 27}, "states_at_the_fermi_level_per_eV_per_atom_of_its_element": {"Pd 4d": 0.19, "Au 5d": 0.067, "In 5s": 0.093, "In 5p": 0.46}}, "structure": {"cell": {"a": 6.541}, "sites": [["Mg", "4a", 0, 0, 0], ["Pd", "4c", 0.25, 0.25, 0.25], ["Au", "4d", 0.75, 0.75, 0.75], ["In", "4b", 0.5, 0.5, 0.5]], "relaxed_in": "r²SCAN", "starting_structure": "a calculated one from the Alexandria database"}, "ground_state": {"method": "r²SCAN", "program": "our DFT code", "energy_above_hull_meV_per_atom": 30, "magnetic_order": "none"}, "notes_on_the_results": {"notes": ["Within 1.5 eV of the Fermi level the density of states, per eV and atom and averaged over about 0.1 eV, is highest (0.60) at −1.45 eV. It stays above half of that from −1.63 to −0.28 eV, which reaches beyond those 1.5 eV. Within 1.5 eV of the Fermi level it is lowest (0.20) at +1.10 eV."]}, "run_times": {"this_property": ["Our DFT code, r²SCAN single point with density of states (4 atoms, 10×10×10 k-mesh, 17×17×17 k-mesh for the density of states): 22 s on 4 vCPUs (Intel Xeon)."]}}